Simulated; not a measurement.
{"formula": "ZnMnSnSe4", "space_group": "Imma", "property": "Mössbauer parameters", "of": {"nucleus": "119Sn"}, "method": {"name": "r²SCAN", "program": "dft", "known_error": "In our tests its isomer shifts missed 27 measured ones by 0.12 mm/s on average, and its splittings were typically a quarter off, and too large for tin(II)."}, "notes": ["The parameters are for atoms at rest. Velocities are for the γ ray of 23.87 keV. The splitting has the sign of eQVzz, for the excited level's tabulated quadrupole moment Q of −132 mb (Stone, IAEA, INDC(NDS)-0833, 2021).", "The hyperfine field rests on the calculated magnetic order, leaves out its orbital and dipolar parts, and isn't given as a value. At Sb in Pd₂MnSb it was 15% too large (Phys. Rev. C 13, OSTI 7362589).", "The isomer shift is against CaSnO₃ or SnO₂, from the density at the nucleus by a straight line that is fitted to the measured shifts of 27 sites. How well it ranks similar crystals hasn't been tested.", "Spin–orbit coupling is left out, which can move the gradients at and beside Sn. In our tests it moved some heavy elements' by next to nothing, and Bi's in Bi₂Se₃ by over half.", "The gradients are those of the magnetic state, whose order, uneven filling of the orbitals or slight distortion can give a site a gradient or an asymmetry that the structure's symmetry forbids.", "A range runs over a site's atoms, which the magnetic state makes differ.", "The remaining notes are on the crystal's structure and ground state.", "Without a U, r²SCAN can turn an insulating sulfide or selenide with moments into a metal, as r²SCAN did GaV₄S₈ in our tests, though most such metals had no gap in HSE06 either.", "r²SCAN can give a metal moments that are too large, or that the real one lacks, and can choose the wrong order."], "structure": {"cell": {"a": 7.661, "b": 7.832, "c": 11.081}, "sites": [["Zn", "4e", 0, 0.25, 0.6438], ["Mn", "4c", 0.25, 0.25, 0.25], ["Sn", "4a", 0, 0, 0], ["Se", "8h", 0, 0.0182, 0.2439], ["Se", "8i", 0.2495, 0.25, 0.4945]], "relaxed_in": "r²SCAN", "starting_structure": "a calculated one from the Alexandria database"}, "values": {"sites": {"Sn": {"isomer_shift_mm_per_s": {"from": 1.67, "to": 1.7}, "quadrupole_splitting_mm_per_s": 0.23, "Vzz_1e21_V_per_m2": -2.7, "asymmetry": 0.41, "Vzz_axis": "along c (towards a neighbouring Se)", "contact_hyperfine_field_T": null}}}, "ground_state": {"method": "r²SCAN", "program": "dft", "energy_above_hull_meV_per_atom": 46, "magnetic_order": "antiferromagnetic"}, "notes_on_the_results": {"notes": ["At Sn the calculation gives a contact hyperfine field of size 0.0 to 31.4 T.", "By Löwdin's projections, Sn's valence shell holds 1.34 s and 2.02 p electrons, of which the p orbital along the axis of Vzz holds 0.68 electrons, and the two across it 0.67 each on average. These counts move charge from anions to cations, so they compare only between sites with like neighbours, and to about 0.03 electron. In our tests an imbalance of under 0.2 electron followed the gradient poorly. In a few test crystals an s electron was worth about +3.6 mm/s of shift, and a p electron −0.4."]}, "run_times": {"this_property": ["r²SCAN single point with electric field gradients, 2 runs (28 atoms, spin-polarised): 75 s (81 k-points) and 5.5 min (192 k-points) on 16 vCPUs.", "r²SCAN single point (28 atoms, 160 k-points, spin-polarised): 3.6 min on 16 vCPUs (AMD EPYC).", "Together these used 2.8 vCPU-hours."]}}